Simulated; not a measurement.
{"formula": "Ni2Pt", "space_group": "P-1", "property": "plasma frequency and Fermi velocity", "method": {"name": "r²SCAN", "program": "The DFT code and BoltzTraP2 26.3.1", "known_error": "In our tests on 28 metals, its plasma frequencies missed the measured ones by 13% in the median and were mostly too high, most of all in the magnets Fe and FeSn, at 1.7 and 2.6 times the measured."}, "notes": ["BoltzTraP2 interpolated the bands from 12544 irreducible k-points. The sums over the Fermi surface are at 300 K, without spin–orbit coupling. The plasma frequency is Drude's, unscreened. All electrons are taken to have one mean free path λ, which isn't calculated. Correlations that make electrons heavier are left out.", "These are the figures of the magnetic order that is given, and can change much with that order.", "The remaining notes are on the crystal's structure and ground state.", "r²SCAN can give a metal moments that are too large, or that the real one lacks, and can choose the wrong order."], "structure": {"cell": {"a": 4.492, "b": 5.178, "c": 6.873, "alpha": 78.66, "beta": 77.57, "gamma": 73.13}, "sites": [["Ni", "2i", 0.2405, 0.0777, 0.4209], ["Ni", "2i", 0.2427, 0.9166, 0.0868], ["Ni", "2i", 0.2472, 0.5872, 0.4207], ["Ni", "2i", 0.2504, 0.7503, 0.7389], ["Pt", "2i", 0.2554, 0.404, 0.0954], ["Pt", "2i", 0.261, 0.2386, 0.7402]], "relaxed_in": "r²SCAN", "starting_structure": "a calculated one from the Alexandria database"}, "values": {"plasma_frequency_eV": 5.17, "rms_fermi_velocity_1e5_m_per_s": 3.28, "resistivity_times_mean_free_path_1e-16_ohm_m2": 7.66, "lowest_plasma_frequency_eV": 4.98, "highest_plasma_frequency_eV": 5.38, "resistivity_times_mean_free_path_along_best_axis_1e-16_ohm_m2": 7.32, "resistivity_times_mean_free_path_along_worst_axis_1e-16_ohm_m2": 7.95, "spin_polarisation_of_current_percent": 26}, "ground_state": {"method": "r²SCAN", "program": "dft", "energy_above_hull_meV_per_atom": 27, "magnetic_order": "ferromagnetic"}, "notes_on_the_results": {"notes": ["The plasma frequency is 5.38 eV at 16° from [01−1], 5.15 at 15° from a and 4.98 at 4° from [1−1−1], with a root mean square of 5.17.", "The resistivity times λ is 7.32 × 10⁻¹⁶ Ω m² at 15° from [11−1], 7.74 at 22° from the normal to the bc plane and 7.95 at 4° from [111], with a harmonic mean of 7.66.", "The mean plasma frequency is 4.10 eV for the majority spin and 3.15 eV for the minority spin, which add in squares. In these sums the two spins have 0.15 and 1.02 states per eV and atom, with root-mean-square velocities of 7.30 and 2.14 × 10⁵ m/s. With one relaxation time, the current's spin polarisation is 26%, in favour of the majority spin.", "The remaining notes are on the crystal's structure and ground state.", "Another structure of this formula, one from Alexandria in space group Cmcm, lies 20 meV per atom below the crystal."]}, "run_times": {"this_property": ["r²SCAN single point with band energies, 71 runs (12 atoms, 660 k-points, spin-polarised): from 60 s (bands at 331 k-points) to 5.6 min (bands at 330 k-points) on 16 vCPUs, summing to 2.8 h.", "BoltzTraP2, band interpolation and Boltzmann transport, 3 runs (12 atoms): from 29 s (24 bands, 244 irreducible k-points) to 64 s (25 bands, 2,018 irreducible k-points) on 4 vCPUs (Intel Xeon), summing to 2.2 min.", "BoltzTraP2, band interpolation and Boltzmann transport, 2 runs (12 atoms, 25 bands): 2.3 min (5,866 irreducible k-points) and 4.5 min (12,544 irreducible k-points) on 32 vCPUs (AMD EPYC).", "Together these used 49 vCPU-hours."]}}